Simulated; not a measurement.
{"what": "The passage of one Li atom through monolayer 1T-HfSe₂ with one Se vacancy in the upper face.", "series": ["Metals through monolayer 1T-HfSe₂ with one Se vacancy in the upper face (the metal changes)", "Li through openings in monolayer 1T-HfSe₂ (the opening changes)", "Li through sheets with one chalcogen vacancy in the upper face (the sheet changes)"], "method": "Plane-wave PAW DFT in our DFT code, with a smooth cutoff about 450 eV, Gaussian smearing of 0.01 eV, a dipole correction and a search for lower electronic states at each minimum and top. Structures, and every value that names no other method, are from r²SCAN+rVV10 on Γ alone, at its own lattice constant. The values of HSE06+rVV10, rev-vdW-DF2, RPBE are single points at those structures, and not their own minima or saddles. HSE06's rVV10 has our DFT code's own fitted damping. RPBE has no dispersion. VASP 6.6.1 repeated r²SCAN+rVV10's single points with its own PAW datasets, at 600 eV. Each value under energies includes the change that r²SCAN+rVV10 gave on a Γ-centred 3×3 k-mesh. The periodic cell is neutral, with one guest, and the sheet free-standing, with no substrate, metal film or field. Energies are static, with no zero-point or thermal terms, and with collinear spin and no spin–orbit coupling.", "search": "The learned potential PET-MAD-S 1.6 proposed the structures: it dropped the atom on up to ten spots of each face (or of one, where they're alike) and put it at 16 random places in the sheet, all within 2.8 Å of the defect's middle, and relaxed 11 ways through, of which 1 had its minima relaxed in DFT. The minima and tops given here were then relaxed in r²SCAN+rVV10, with every atom free and the cell fixed, the tops by a climbing elastic band. The atom was also dropped into the widest channel in r²SCAN+rVV10 itself. The path is the lowest over all those hops, which may be joined through copies by symmetry. Hops that looked far lower than the highest weren't climbed. No path was tried on which the atom stays behind in place of one of the sheet's, so a lower route may exist.", "lab_check": "The barriers are unchecked, as we found no measured one for a metal's passage through a known opening. Against related measurements, mostly on supported sheets or bulk crystals, r²SCAN+rVV10 missed two of our marks. Taking a top under the free atom's energy plus 0.3 eV as passable, it gave 4 of 5 reported outcomes (3 of them inferred with DFT's help), but not the only one that was blocked, Au at bilayer silica. For K on graphene it gave a binding 46% (0.46 eV) stronger, and a height just over 7% lower, than those on graphite, against marks of 25% and 7%. It met our marks on 6 bond lengths in graphene's holes (1.2% off on average; 4 are EXAFS fits of N-doped carbon powders) and on adatoms' sites and magnetism (5 of 6 right, but not Co's site).", "known_errors": "The search can miss a lower path or minimum. A second one, with other random starts and twice the effort, moved 5 of 58 random cases' barriers by over 0.1 eV: one down by 0.4 eV (53%), and four up by 8 to 14%. Another learned potential led DFT to a barrier over 0.1 eV lower in 2 of 27 (by 4 to 5%), and to such a deeper minimum in 1 of 28 (by 7% of its binding). Cells about twice as large moved 10 barriers by 0.05 eV on average (1.5% of their mean, but 45% of the smallest), and their binding energies by up to 7%, though the cases that depend most on the k-mesh weren't among them. In 4 cases VASP, on the same structures, differed by up to 0.02 eV in the barrier (at most 8%) and up to 0.13 eV in the binding energy (29% of that one).", "definitions": "A minimum counts if the guest has pulled none of the sheet's atoms from its place and lies within 3.6 Å of the defect's axis, or else only where no other was found. A landing is the lowest such one that an atom dropped from that side relaxed into, which can lie within the sheet, or at which the proposed paths stopped at over 2.1 Å from the middle on that side, if the way from there has the same top. A barrier is the path's top over that landing, so it leaves out the energy to get away again afterwards. The binding energy is the free atom's and the empty sheet's, less that of the deepest minimum that counts, which needn't lie on the path. A height is over the sheet's middle plane, as that lies about the atom. The solid metal is bcc Li.", "doubts": ["Some of these results are doubtful; see the notes after them."], "empty_sheet": {"cell": "Hf16Se31", "unstrained_lattice_constant_A": 3.755, "faces_are_alike": false, "widest_straight_channel_radius_to_the_nuclei_A": 2.09, "cell_moment_muB": {"r²SCAN+rVV10": 0.0, "HSE06+rVV10": 0.0, "rev-vdW-DF2": 0.0, "RPBE": 0.0, "r²SCAN+rVV10 in VASP": 0.0}, "highest_filled_and_lowest_empty_level_from_the_upper_vacuum_eV": {"r²SCAN+rVV10": [-4.99, -4.84], "HSE06+rVV10": [-5.04, -4.71]}, "about": "This is the lowest form that was found from starts near the plain cut. One whose atoms have hopped to other sites could be lower.", "largest_move_as_the_opening_relaxed_A": 0.43}, "free_atom_moment_muB": {"r²SCAN+rVV10": 1.0, "HSE06+rVV10": 1.0, "rev-vdW-DF2": 1.0, "RPBE": 1.0, "r²SCAN+rVV10 in VASP": 1.0}, "outcome": "A trap lies on the path, out of which the atom has to climb about 1.7 eV in r²SCAN+rVV10, more than the barrier from above.", "energies": {"barrier_from_above_eV": {"r²SCAN+rVV10": 1.49, "HSE06+rVV10": 1.55, "rev-vdW-DF2": 1.11, "RPBE": 1.23, "r²SCAN+rVV10 in VASP": 1.47}, "barrier_from_below_eV": {"r²SCAN+rVV10": 1.76, "HSE06+rVV10": 1.68, "rev-vdW-DF2": 1.58, "RPBE": 1.65, "r²SCAN+rVV10 in VASP": 1.76}, "binding_energy_eV": {"r²SCAN+rVV10": 2.44, "HSE06+rVV10": 2.38, "rev-vdW-DF2": 2.43, "RPBE": 2.2, "r²SCAN+rVV10 in VASP": 2.44}, "top_over_the_free_atom_eV": {"r²SCAN+rVV10": -0.68, "HSE06+rVV10": -0.7, "rev-vdW-DF2": -0.85, "RPBE": -0.56, "r²SCAN+rVV10 in VASP": -0.69}, "deepest_minimum_over_the_solid_metal_eV": {"r²SCAN+rVV10": -0.82}, "top_over_the_solid_metal_eV": {"r²SCAN+rVV10": 0.94}, "deepest_minimum_over_an_adatom_on_the_perfect_sheet_eV": {"r²SCAN+rVV10": 0.25, "HSE06+rVV10": 0.25, "rev-vdW-DF2": 0.24, "RPBE": 0.24}, "top_over_an_adatom_on_the_perfect_sheet_eV": {"r²SCAN+rVV10": 2.01, "HSE06+rVV10": 1.93, "rev-vdW-DF2": 1.82, "RPBE": 1.89}}, "agreement": {"barrier_from_above": "The 4 functionals span 0.44 eV (30% of r²SCAN+rVV10's value), and agree on the sign.", "binding_energy": "The 4 functionals span 0.24 eV (10% of r²SCAN+rVV10's value), and agree on the sign.", "top_over_the_free_atom": "The 4 functionals span 0.29 eV (43% of r²SCAN+rVV10's value), and agree on the sign."}, "landing_from_above": {"height_A": 2.33, "nearest_neighbours_A": {"Hf": [3.33, 3.33, 3.36]}, "guest_hirshfeld_moment_muB": 0.0, "guest_bader_charge_e": 0.91, "largest_move_of_a_sheet_atom_A": 0.27, "cell_moment_muB": {"r²SCAN+rVV10": 1.0, "HSE06+rVV10": 1.0, "rev-vdW-DF2": 1.0, "RPBE": 1.0, "r²SCAN+rVV10 in VASP": 1.0}, "about_the_moments": "On the finer k-mesh r²SCAN+rVV10 gives the cell 0.35 μB, so these moments, and the splitting of any levels, come partly from the coarser one.", "highest_filled_and_lowest_empty_level_from_the_upper_vacuum_eV": {"r²SCAN+rVV10": [-4.65, -4.56], "HSE06+rVV10": [-4.71, -4.45]}}, "landing_from_below": {"height_A": -2.72, "nearest_neighbours_A": {"Se": [2.48, 2.48, 2.48]}, "guest_hirshfeld_moment_muB": 0.0, "guest_bader_charge_e": 0.91, "largest_move_of_a_sheet_atom_A": 0.08, "cell_moment_muB": {"r²SCAN+rVV10": 1.0, "HSE06+rVV10": 1.0, "rev-vdW-DF2": 1.0, "RPBE": 1.0, "r²SCAN+rVV10 in VASP": 1.0}, "highest_filled_and_lowest_empty_level_from_the_upper_vacuum_eV": {"r²SCAN+rVV10": [-4.95, -4.87], "HSE06+rVV10": [-4.99, -4.74]}}, "top_of_the_path": {"height_A": -0.26, "nearest_neighbours_A": {"Se": [2.36, 2.36, 2.37], "Hf": [2.7, 2.7, 2.7]}, "guest_hirshfeld_moment_muB": 0.0, "guest_bader_charge_e": 0.84, "largest_move_of_a_sheet_atom_A": 0.19, "cell_moment_muB": {"r²SCAN+rVV10": 1.0, "HSE06+rVV10": 1.0, "rev-vdW-DF2": 1.0, "RPBE": 1.0, "r²SCAN+rVV10 in VASP": 1.0}, "highest_filled_and_lowest_empty_level_from_the_upper_vacuum_eV": {"r²SCAN+rVV10": [-4.93, -4.84], "HSE06+rVV10": [-4.97, -4.72]}, "energy_of_bending_the_sheet_alone_eV": 0.55}, "lower_minimum_away_from_the_opening": {"under_the_deepest_that_counts_eV": 0.09, "height_A": 2.85, "from_the_axis_A": 4.34, "nearest_neighbours_A": {"Se": [2.45, 2.48, 2.49]}}, "path": {"about": "From above to below, in r²SCAN+rVV10, without the finer mesh. Energies count from the landing from above, and the images' include the smearing's entropy.", "steps": [{"minimum_eV": 0.0, "height_A": 2.33, "nearest_neighbours_A": {"Hf": [3.33, 3.33, 3.36]}}, {"hop": "climbed", "top_eV": "at one of its ends", "images_height_A": [2.33, 2.36, 2.37, 2.52, 2.77, 3.05, 3.04, 2.99], "images_eV": [0.0, -0.05, -0.13, -0.17, -0.14, -0.2, -0.31, -0.46], "images_cell_moment_muB": [1.0, 1.0, 1.0, 1.0, 1.0, 1.0, 1.0, 1.0]}, {"minimum_eV": -0.46, "height_A": 2.99, "nearest_neighbours_A": {"Se": [2.52, 2.56, 2.57], "Hf": [3.08]}}, {"hop": "climbed", "top_eV": 1.24, "images_height_A": [2.99, 3.07, 2.69, 2.41, 1.91, 0.98, -0.26, -1.54, -2.72], "images_eV": [-0.46, -0.22, -0.13, -0.09, 0.31, 1.05, 1.24, 0.38, -0.49], "images_cell_moment_muB": [1.0, 1.0, 1.0, 1.0, 1.0, 1.0, 1.0, 1.0, 1.0]}, {"minimum_eV": -0.49, "height_A": -2.72, "nearest_neighbours_A": {"Se": [2.48, 2.48, 2.48]}}], "crosses_this_far_from_the_axis_A": 0.0}, "structures": {"about": "Cartesian positions in Å, from r²SCAN+rVV10, of the guest and of 24 of the sheet's atoms about its way.", "cell": [[15.019, 0.0, 0.0], [-7.51, 13.007, 0.0], [0.0, 0.0, 17.0]], "empty": ["Hf -2.17 1.26 -0.26", "Se -1.81 -1.05 -1.49", "Se -1.87 3.17 1.50", "Se -3.93 2.27 -1.70", "Hf 0.00 -2.51 -0.26", "Se 1.81 -3.20 1.50", "Se 0.00 -4.53 -1.70", "Hf 2.18 1.26 -0.26", "Se 3.68 0.04 1.50", "Se 1.81 -1.05 -1.49", "Hf 0.00 4.35 0.00", "Se 1.87 3.17 1.50", "Se 0.00 2.10 -1.49", "Se -1.89 5.42 -1.53", "Hf 3.77 -2.18 0.00", "Se 3.75 -4.35 -1.53", "Se 5.64 -1.08 -1.53", "Se 3.93 2.27 -1.70", "Se 1.89 5.42 -1.53", "Se -3.68 0.04 1.50", "Se -5.64 -1.08 -1.53", "Hf -3.77 -2.18 0.00", "Se -1.81 -3.20 1.50", "Se -3.75 -4.35 -1.53"], "landing_from_above": ["Li 0.00 0.03 2.18", "Hf -1.94 1.12 -0.30", "Se -1.92 -1.11 -1.69", "Se -1.80 3.11 1.49", "Se -3.86 2.23 -1.60", "Hf 0.00 -2.24 -0.29", "Se 1.79 -3.12 1.49", "Se 0.00 -4.46 -1.60", "Hf 1.94 1.12 -0.30", "Se 3.59 0.01 1.49", "Se 1.92 -1.11 -1.69", "Hf 0.00 4.35 -0.04", "Se 1.80 3.11 1.49", "Se 0.00 2.21 -1.70", "Se -1.92 5.42 -1.53", "Hf 3.77 -2.18 -0.04", "Se 3.73 -4.37 -1.52", "Se 5.65 -1.05 -1.53", "Se 3.86 2.23 -1.60", "Se 1.92 5.42 -1.53", "Se -3.59 0.01 1.49", "Se -5.65 -1.05 -1.53", "Hf -3.77 -2.18 -0.04", "Se -1.79 -3.12 1.49", "Se -3.73 -4.37 -1.52"], "landing_from_below": ["Li -0.01 0.00 -2.79", "Hf -2.19 1.28 -0.22", "Se -1.83 -1.06 -1.50", "Se -1.85 3.18 1.51", "Se -3.92 2.26 -1.69", "Hf 0.01 -2.54 -0.22", "Se 1.83 -3.19 1.51", "Se 0.00 -4.53 -1.69", "Hf 2.20 1.26 -0.23", "Se 3.68 0.02 1.50", "Se 1.84 -1.06 -1.51", "Hf 0.00 4.42 0.01", "Se 1.86 3.17 1.49", "Se 0.00 2.12 -1.50", "Se -1.89 5.42 -1.54", "Hf 3.82 -2.21 0.01", "Se 3.75 -4.35 -1.55", "Se 5.64 -1.08 -1.56", "Se 3.92 2.27 -1.70", "Se 1.89 5.42 -1.56", "Se -3.68 0.02 1.50", "Se -5.64 -1.07 -1.54", "Hf -3.84 -2.21 0.02", "Se -1.82 -3.19 1.49", "Se -3.75 -4.35 -1.54"], "top_of_the_path": ["Li 0.00 0.00 -0.32", "Hf -2.33 1.36 -0.27", "Se -1.81 -1.04 -1.41", "Se -1.90 3.19 1.50", "Se -4.03 2.32 -1.75", "Hf 0.02 -2.70 -0.28", "Se 1.81 -3.24 1.50", "Se 0.00 -4.65 -1.76", "Hf 2.34 1.35 -0.31", "Se 3.71 0.06 1.48", "Se 1.81 -1.05 -1.43", "Hf -0.01 4.41 0.04", "Se 1.91 3.18 1.48", "Se 0.00 2.09 -1.43", "Se -1.88 5.43 -1.54", "Hf 3.82 -2.21 0.04", "Se 3.76 -4.34 -1.54", "Se 5.64 -1.09 -1.55", "Se 4.03 2.33 -1.77", "Se 1.87 5.43 -1.54", "Se -3.71 0.06 1.49", "Se -5.64 -1.08 -1.52", "Hf -3.83 -2.21 0.05", "Se -1.80 -3.24 1.49", "Se -3.76 -4.34 -1.53"]}, "notes_on_the_results": {"doubts": ["The finer k-mesh moved r²SCAN+rVV10's barrier from 1.24 to 1.49 eV, so it probably depends on the cell's size too. On that mesh the guest leaves a band partly filled, which at this coverage costs an energy that a lone atom wouldn't pay."]}, "run_times": ["relaxation with r²SCAN+rVV10 in our DFT code (3 atoms): 8 s on 8 vCPUs (AMD EPYC).", "starting structures, relaxed by the learned potential PET-MAD-S 1.6 (47 atoms): 27 s on 4 vCPUs (AMD EPYC).", "r²SCAN+rVV10 relaxations in our DFT code, with searches for lower electronic states, 23 runs (47 to 48 atoms): 92 to 579 s each on 16 vCPUs (AMD EPYC, Intel Xeon).", "a search for resting places and paths, by the learned potential PET-MAD-S 1.6 (48 atoms): 172 s on 8 vCPUs (Intel Xeon).", "r²SCAN+rVV10 climbing elastic band in our DFT code, with a search for lower electronic states at its top, 2 runs (48 atoms): 587 to 1,309 s each on 16 vCPUs (AMD EPYC).", "single points in our DFT code, with searches for lower electronic states, by r²SCAN+rVV10, rev-vdW-DF2, RPBE, 5 runs (1 to 48 atoms): 48 to 4,482 s each on 16 vCPUs (AMD EPYC, Intel Xeon).", "HSE06+rVV10 single point in our DFT code, started from r²SCAN+rVV10's, with searches for lower electronic states, 2 runs (48 atoms): 34 to 72 s each on one H100.", "HSE06+rVV10 single point in our DFT code, started from r²SCAN+rVV10's, with searches for lower electronic states (48 atoms): 2,154 s on 16 vCPUs (Intel Xeon).", "single points in our DFT code, with searches for lower electronic states, by r²SCAN+rVV10 (47 atoms): 78 s on 16 vCPUs (AMD EPYC).", "HSE06+rVV10 single point in our DFT code, started from r²SCAN+rVV10's, with searches for lower electronic states, 2 runs (1 to 47 atoms): 12 to 49 s each on one H200.", "r²SCAN+rVV10 relaxation of the solid metal in our DFT code (1 atoms): 15 s on 8 vCPUs (AMD EPYC)."]}